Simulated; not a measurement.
{"formula": "MnB4", "space_group": "Pnnm", "property": "Bader charges", "method": {"name": "r²SCAN, with Bader's analysis of the density", "program": "our DFT code", "known_error": "In our tests on over 100 crystals, our DFT code's and VASP's mean charges of an element differed by 0.01 e in the median, and by about 0.3 e at most, in perchlorates, where our DFT code's match a calculation with all the electrons."}, "notes": ["Sites are numbered by element in the order of the structure's list, and are given only where an element's atoms differ by 0.05 e or more.", "A Bader charge is not an oxidation state: in a salt it's usually smaller, and in an alloy it also counts how the atoms share the space.", "Our own script averages the atoms' charges, and gives any maximum of the density on a bond between two like atoms of a non-metal or metalloid to those atoms.", "Electrons between the atoms, as in an electride, count as an atom's unless the density has a maximum there.", "The remaining notes are on the crystal's structure and ground state.", "r²SCAN can give a metal moments that are too large, or that the real one lacks, and can choose the wrong order."], "structure": {"cell": {"a": 4.594, "b": 5.336, "c": 2.938}, "sites": [["Mn", "2a", 0, 0, 0], ["B", "4g", 0.1665, 0.3691, 0], ["B", "4g", 0.2345, 0.6835, 0]], "relaxed_in": "r²SCAN", "starting_structure": "a calculated one from the Materials Project"}, "values": {"mean_charges_e": {"Mn": 0.74, "B": -0.19}, "charges_of_unlike_sites_e": {"B1": -0.1, "B2": -0.27}, "mean_basin_volumes_Å3": {"Mn": 7.9, "B": 7.0}}, "ground_state": {"method": "r²SCAN", "program": "our DFT code", "energy_above_hull_meV_per_atom": 0, "magnetic_order": "antiferromagnetic"}, "run_times": {"this_property": ["Our DFT code, r²SCAN single point with Bader charges (10 atoms, 1,232 k-points, spin-polarised): 28 s on 16 vCPUs (AMD EPYC)."]}}